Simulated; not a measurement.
{"formula": "Ba4Ru3O10", "space_group": "Cmce", "property": "the elastic constants, and the bulk, shear and Young's moduli", "method": {"name": "small strains, starting from the crystal as relaxed in AM05", "program": "VASP 6.6.1", "run_in": "AM05", "as_run": ["VASP strained the relaxed crystal, in AM05."], "in_general": "The cell is strained slightly along each independent direction, its atoms are relaxed, and the elastic constants are read from the stresses, in the ground state's own method and magnetic order. The moduli are Hill's means for a dense polycrystal at 0 K. They say how a perfect crystal gives at first, and nothing of when it yields or breaks. Our DFT code, VASP or ABINIT gives the forces and stresses, and our own scripts fit the constants to them. Outside our DFT code they also relax the atoms, and they correct VASP's stress for its cutoff.", "caveats": ["The ground state's runs didn't search the filling of the open d or f shell, so a state of lower energy, perhaps with a gap, may have been missed."]}, "notes": ["VASP strained the relaxed crystal, in AM05."], "structure": {"cell": {"a": 5.715, "b": 13.223, "c": 12.991}, "sites": [["Ba", "8f", 0, 0.0371, 0.3615], ["Ba", "8f", 0, 0.2394, 0.1087], ["Ru", "4a", 0, 0, 0], ["Ru", "8f", 0, 0.1236, 0.8494], ["O", "8e", 0.25, 0.3751, 0.25], ["O", "8f", 0, 0.0352, 0.1528], ["O", "8f", 0, 0.2308, 0.3573], ["O", "16g", 0.2293, 0.1097, 0.9645]], "relaxed_in": "AM05", "starting_structure": "a calculated one from the Materials Project"}, "values": {"bulk_modulus_in_GPa": null, "shear_modulus_in_GPa": null, "Young's_modulus_in_GPa": null}, "notes_on_the_results": {"notes": ["Stiffness: no result. A strained cell's calculation didn't finish."]}, "run_times": {"this_calculation": ["The learned potential PET-OMat, finite-difference Hessian to precondition DFT's relaxation, 5 runs (34 atoms): 17 to 19 s each on 4 vCPUs (AMD EPYC), summing to 91 s.", "VASP, AM05 relaxation in a fixed cell for the elastic constants, 2 runs (34 atoms, 500 k-points, spin-polarised, 6 steps): 4.6 to 6.6 h each on 32 vCPUs.", "VASP, AM05 relaxation in a fixed cell for the elastic constants, unfinished (34 atoms, 500 k-points, spin-polarised): 92 min on 32 vCPUs (AMD EPYC).", "Together these used 408 vCPU-hours."]}}